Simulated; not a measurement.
{"formula": "Sb4S3", "space_group": "R-3m", "property": "electric field gradients and quadrupole couplings", "method": {"name": "r²SCAN+rVV10", "program": "dft", "known_error": "In our tests on 74 crystals, 83 quadrupole couplings of various elements lay typically 10% from the measured ones, and within 25% four times in five, though small ones can be far off."}, "notes": ["The gradients are for atoms at rest. Vzz is the tensor's principal value of largest size. A coupling is the size of eQVzz/h, for the isotope's tabulated quadrupole moment Q (Stone, IAEA, INDC(NDS)-0833, 2021). A site's number counts its element's sites in the structure's order.", "Spin–orbit coupling is left out, which can move the gradients at and beside Sb. In our tests it moved some heavy elements' by next to nothing, and Bi's in Bi₂Se₃ by over half."], "caution": "Some of these results are doubtful; see the notes after them.", "structure": {"cell": {"a": 4.022, "c": 79.321}, "sites": [["Sb", "6c", 0, 0, 0.0342], ["Sb", "6c", 0, 0, 0.1834], ["Sb", "6c", 0, 0, 0.2554], ["Sb", "6c", 0, 0, 0.4627], ["S", "6c", 0, 0, 0.0954], ["S", "6c", 0, 0, 0.3161], ["S", "6c", 0, 0, 0.3898]], "relaxed_in": "r²SCAN+rVV10", "starting_structure": "a guess, made by putting other elements into another crystal's structure, and relaxing or resizing it with learned potentials"}, "values": {"sites": {"Sb1": {"Vzz_1e21_V_per_m2": -4.59, "asymmetry": 0.0, "Vzz_axis": "along c", "isotope": "121Sb", "quadrupole_coupling_size_MHz": 60.3, "highest_NQR_line_MHz": 18.1}, "Sb2": {"Vzz_1e21_V_per_m2": -1.85, "asymmetry": 0.0, "Vzz_axis": "along c", "isotope": "121Sb", "quadrupole_coupling_size_MHz": 24.3, "highest_NQR_line_MHz": 7.3}, "Sb3": {"Vzz_1e21_V_per_m2": -3.65, "asymmetry": 0.0, "Vzz_axis": "along c", "isotope": "121Sb", "quadrupole_coupling_size_MHz": 47.9, "highest_NQR_line_MHz": 14.4}, "Sb4": {"Vzz_1e21_V_per_m2": -3.98, "asymmetry": 0.0, "Vzz_axis": "along c", "isotope": "121Sb", "quadrupole_coupling_size_MHz": 52.3, "highest_NQR_line_MHz": 15.7}, "S1": {"Vzz_1e21_V_per_m2": -3.39, "asymmetry": 0.0, "isotope": "33S", "quadrupole_coupling_size_MHz": 5.69, "highest_NQR_line_MHz": 2.84}, "S2": {"Vzz_1e21_V_per_m2": -5.52, "asymmetry": 0.0, "isotope": "33S", "quadrupole_coupling_size_MHz": 9.26, "highest_NQR_line_MHz": 4.63}, "S3": {"Vzz_1e21_V_per_m2": 2.24, "asymmetry": 0.0, "isotope": "33S", "quadrupole_coupling_size_MHz": 3.77, "highest_NQR_line_MHz": 1.88}}}, "ground_state": {"method": "r²SCAN+rVV10", "program": "dft", "energy_above_hull_meV_per_atom": 77, "magnetic_order": "none"}, "notes_on_the_results": {"notes": ["By Löwdin's projections, Sb1's p orbital along the axis of Vzz holds 0.80 electrons, and the two across it 0.76 each on average; Sb3's p orbital along the axis of Vzz holds 0.80 electrons, and the two across it 0.77 each on average; Sb4's p orbital along the axis of Vzz holds 1.10 electrons, and the two across it 1.00 each on average. These counts move charge from anions to cations, so they compare only between sites with like neighbours, and to about 0.03 electron. In our tests an imbalance of under 0.2 electron followed the gradient poorly.", "At S1, S2 and S3, a coarser mesh of k-points may change the gradient by up to a quarter, or by 0.04 × 10²¹ V/m² where it is small.", "The remaining notes are on the crystal's structure and ground state.", "Learned potentials relaxed some other structures of this formula and put them higher, and DFT didn't calculate them, so one may still be lower."]}, "run_times": {"this_property": ["r²SCAN+rVV10 single point with electric field gradients, 2 runs (14 atoms): 14 s (512 k-points) and 17 s (361 k-points) on 16 vCPUs.", "r²SCAN+rVV10 single point (14 atoms, 361 k-points): 17 s on 16 vCPUs (AMD EPYC).", "Together these used 13 vCPU-minutes."]}}